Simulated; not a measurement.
{"formula": "MnTeO3", "space_group": "Pnma", "property": "dielectric response", "method": {"name": "r²SCAN+U (U = 1.7 eV on Mn) finite displacements for the vibrations and the Born charges, by forces and Berry phases, and HSE06 perturbation theory for the electronic permittivity, at 0 K, in its magnetic order", "program": "dft", "known_error": "In our tests of this method on magnetic insulators in which HSE06 gave a value, most of them with a U, the electronic permittivity was typically 5% from the measured one (12 crystals, whose mean errors reached 10%), and the static one typically 7% (15, many measured at room temperature, whose mean errors reached 21%)."}, "notes": ["The indices and the reflectance, at normal incidence, hold well below the gap and above the vibrations, and the polarisability is by Clausius and Mossotti's relation. A single permittivity is a mean over directions, and the single index and the reflectance follow from the mean electronic permittivity. The principal indices are listed lowest first, and the birefringence is their spread.", "Tensors have x along a and y in the plane of a and b, and a Born tensor is that of the atom at its site's listed position, with a row for each direction of the field. An element's sites are numbered in the structure's order.", "The listed frequencies are harmonic, at Γ and transverse, with each degenerate set given once. Stability away from Γ wasn't calculated.", "The values leave out spin–orbit coupling.", "The remaining notes are on the crystal's structure and ground state.", "In our tests on oxides of divalent Mn or Ni, the gap in r²SCAN with a U was mostly too narrow, by up to 1.8 eV.", "r²SCAN+U can choose the wrong magnetic order, or give one to a crystal that really has none."], "caution": "Some of these results are doubtful; see the notes after them.", "structure": {"cell": {"a": 6.166, "b": 7.805, "c": 5.461}, "sites": [["Mn", "4a", 0, 0, 0], ["Te", "4c", 0.0051, 0.25, 0.4862], ["O", "4c", 0.4387, 0.25, 0.6748], ["O", "8d", 0.1793, 0.5711, 0.634]], "relaxed_in": "r²SCAN+U (U = 1.7 eV on Mn)", "starting_structure": "a calculated one from the Materials Cloud three-dimensional crystals database, as copied in the data set Massive Atomic Diversity"}, "values": {"static_permittivity": 17.0, "electronic_permittivity": 4.48, "ionic_permittivity": 12.5, "refractive_index": 2.12, "principal_refractive_indices": [2.04, 2.133, 2.176], "birefringence": 0.137, "reflectance_below_the_gap": 0.128, "electronic_polarisability_Å3_per_formula_unit": 8.43, "static_permittivity_tensor": [[12.0, 0, 0], [0, 20.6, 0], [0, 0, 18.4]], "electronic_permittivity_tensor": [[4.16, 0, 0], [0, 4.74, 0], [0, 0, 4.55]], "born_charges_e": [{"site": "Mn", "mean": 2.62, "tensor": [[2.68, -0.06, 0.2], [0.14, 2.45, 0.17], [-0.18, -0.44, 2.73]]}, {"site": "Te", "mean": 3.85, "tensor": [[3.17, 0, 0.28], [0, 4.61, 0], [0.52, 0, 3.79]]}, {"site": "O1", "mean": -2.1, "tensor": [[-1.5, 0, -0.18], [0, -1.76, 0], [-0.55, 0, -3.03]]}, {"site": "O2", "mean": -2.19, "tensor": [[-2.17, 0.19, -0.14], [0.75, -2.65, 0.19], [-0.45, 0.36, -1.75]]}], "infrared_active_frequencies_cm-1": [75, 88, 109, 138, 157, 161, 179, 189, 196, 201, 210, 217, 250, 256, 279, 299, 332, 358, 379, 391, 581, 608, 633, 676, 706], "permittivity_that_each_adds": [1.3, 0.15, 0.73, 1.49, 0.28, 1.29, 1.51, 0.68, 1.0, 0.48, 0.18, 0.0, 0.2, 0.26, 0.13, 0.29, 0.24, 0.58, 0.09, 0.43, 0.52, 0.49, 0.0, 0.17, 0.01], "other_optical_frequencies_cm-1": [95, 113, 120, 124, 125, 135, 143, 154, 159, 171, 181, 215, 228, 236, 256, 263, 282, 296, 325, 363, 365, 372, 373, 390, 420, 582, 604, 609, 613, 657, 664, 678], "highest_polar_longitudinal_frequency_cm-1": 732}, "ground_state": {"method": "r²SCAN+U", "program": "dft", "energy_above_hull_meV_per_atom": 38, "magnetic_order": "antiferromagnetic"}, "notes_on_the_results": {"notes": ["Perturbation theory here doesn't take r²SCAN with spin, so the electronic permittivity is HSE06's, on the same structure. The field's k-mesh was a little too coarse. So HSE06's response is corrected by half of the change that PBEsol+U shows from that mesh to a converged one, since HSE06's electronic permittivity changed by about that share in our tests. Uncorrected, the mean electronic permittivity is 4.43.", "Of the 12.5 that the ions add to the mean permittivity, 1.51 comes from the vibration at 179 cm⁻¹ (kinetic energy 64% Mn, 26% O and 10% Te), 1.49 from that at 138 cm⁻¹ (74% Mn and 22% O) and 1.30 from that at 75 cm⁻¹ (50% Te, 39% Mn and 11% O). The polar vibrations' mean frequency, weighted by what each adds and taken over inverse squares, is 146 cm⁻¹.", "The lowest optical vibration's kinetic energy is 50% Te, 39% Mn and 11% O, and the highest one's 93% O.", "The structure's symmetry forbids piezoelectricity.", "For comparison, the crystal was relaxed again and calculated wholly in PBEsol, with a U of 3.9 eV on Mn. Its volume there is 2.4% smaller. Its gap on the k-mesh is then 2.89 eV. That gives a mean electronic permittivity of 5.45 and a static one of 22.2, with the lowest vibration at 80 cm⁻¹. That relaxation, and any run in PBEsol with phonons or Berry phases, count in this record's times, but not in its values.", "The remaining notes are on the crystal's structure and ground state.", "Learned potentials relaxed some other structures of this formula and put them higher, and DFT didn't calculate them, so one may still be lower."]}, "run_times": {"this_property": ["r²SCAN+U finite-difference Γ-point phonons with their ground state (20 atoms, 36 k-points, spin-polarised): 8.6 min on 16 vCPUs (AMD EPYC).", "r²SCAN+U single point with Berry-phase polarisation, 18 runs (20 atoms, 60 k-points, spin-polarised): 48 s to 2.0 min each on 16 vCPUs (AMD EPYC), summing to 26 min.", "HSE06 single point (20 atoms, 12 k-points, spin-polarised): 27 s on 16 vCPUs (AMD EPYC).", "HSE06 DFPT permittivity and Born charges with their ground state (20 atoms, 12 k-points, spin-polarised): 21 min on 16 vCPUs (AMD EPYC).", "PBEsol+U single point, 2 runs (20 atoms, spin-polarised): 7 s (36 k-points) and 32 s (160 k-points) on 4 vCPUs.", "PBEsol+U single point (20 atoms, 144 k-points, spin-polarised): 14 s on 16 vCPUs (AMD EPYC).", "PBEsol+U single point with band energies, 3 runs (20 atoms, 144 k-points, spin-polarised): from 18 s (bands at 45 k-points) to 26 s (bands at 97 k-points) on 16 vCPUs (AMD EPYC), summing to 64 s.", "PBEsol+U single point with band energies (20 atoms, 160 k-points, bands at 96 k-points, spin-polarised): 4 s on one H100 GPU.", "PBEsol+U single point with band energies, 4 runs (20 atoms, 160 k-points, spin-polarised): from 34 s to 72 s (both of those: bands at 10 k-points) on 4 vCPUs (Intel Xeon), summing to 3.1 min.", "PBEsol+U DFPT permittivity and Born charges with their ground state, 2 runs (20 atoms, spin-polarised): 56 s (12 k-points) and 3.3 min (36 k-points, 144-point k-mesh for the field's response in a reduced basis) on 16 vCPUs (AMD EPYC).", "PBEsol+U relaxation (20 atoms, 36 k-points, spin-polarised, 9 steps): 46 s on 4 vCPUs (Intel Xeon Platinum 8259CL).", "PBEsol+U DFPT Γ-point phonons, permittivity and Born charges with their ground state (20 atoms, 72 k-points, 288-point k-mesh for the field's response in a reduced basis, spin-polarised): 25 min on 16 vCPUs (AMD EPYC).", "Together these used 23 vCPU-hours and 4 s of an H100."]}}